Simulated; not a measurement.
{"formula": "HfO2", "space_group": "Pca2_1", "property": "relaxed structure and formation energy", "method": {"name": "r²SCAN", "program": "dft", "known_error": "On oxides and halides in our tests, it missed measured formation enthalpies by 0.07 eV per atom and volumes by 1% on average. Its competing phases and elements may have used one too. Put on one zero, their energies agreed within 0.13 meV per atom in nine of ten, but about one magnetic run in fifty ended in another state."}, "notes": ["A learned potential took the relaxation's first steps, and DFT finished it. No distortion of lower symmetry was looked for, except any that an order of spins or orbitals brings, so the crystal may be unstable against one.", "The values with spin–orbit coupling rest on a further run, with no atom moved. All the others leave it out.", "The hull is built from a list of measured and predicted phases of these elements, in the same method. Most of those were relaxed by a learned potential and then loosely by DFT, which in a few left the potential's cell as it was.", "In our tests the cohesive energies of 22 transition metals missed by 0.4 eV per atom on average, and a compound carries its elements' errors in proportion.", "A label such as O1 counts that element's sites, in the structure's order.", "The formation energy is relative to hcp Hf and O₂ molecules.", "The gap in r²SCAN is typically 20 to 30% too narrow, by our tests."], "caution": "Some of these results are doubtful; see the notes after them.", "structure": {"cell": {"a": 5.247, "b": 5.031, "c": 5.06}, "sites": [["Hf", "4a", 0.0325, 0.233, 0], ["O", "4a", 0.133, 0.43, 0.3602], ["O", "4a", 0.2321, 0.9611, 0.7499]], "relaxed_in": "r²SCAN", "before_relaxation": {"source": "a calculated one from the Materials Project", "space_group": "Pca2_1", "cell": {"a": 5.219, "b": 5.005, "c": 5.033}, "sites": [["Hf", "4a", 0.033, 0.2325, 0], ["O", "4a", 0.1321, 0.4286, 0.3622], ["O", "4a", 0.2339, 0.9601, 0.7491]]}}, "values": {"formation_energy_eV_per_atom": -3.781, "energy_above_hull_meV_per_atom": 20, "cohesive_energy_eV_per_atom": 7.8, "band_gap_eV": 4.94, "gap_is_direct": false, "least_direct_gap_eV": 5.16, "density_g_per_cm3": 10.47, "volume_Å3_per_atom": 11.13, "magnetic_order": "none", "formation_energy_with_spin_orbit_eV_per_atom": -3.776, "band_gap_with_spin_orbit_eV": 4.89, "least_direct_gap_with_spin_orbit_eV": 5.15, "dimensions_of_bonding": 3, "is_polar": true, "nearest_neighbours_Å": {"Hf–O": 2.03}, "neighbours": {"Hf": "7 O at 2.03 to 2.24 Å", "O1": "3 Hf (1 at 2.03 and 2 at 2.14 Å)", "O2": "4 Hf at 2.12 to 2.24 Å"}, "shortest_distances_of_other_pairs_Å": {"Hf–Hf": 3.41}, "lowest_mixture_of_other_formulas": [{"formula": "Hf7O13", "space_group": "P-1", "share_of_atoms": 0.952, "formation_energy_eV_per_atom": -3.582, "structure_is_by_analogy": true}, {"formula": "O2", "space_group": "C2/m", "share_of_atoms": 0.048, "formation_energy_eV_per_atom": -0.028, "structure_is_from": "the Materials Project"}], "energy_above_that_mixture_meV_per_atom": -368}, "measured": ["Measured on HfO2 (phase not stated): band gap 5.68 eV (approximate value).", "Measured on HfO2 (monoclinic, P21/c): band gap 5.7 eV.", "Measured on HfO2 (monoclinic, P21/c): band gap 5.8 eV.", "Measured on HfO2 (phase not stated): cohesive energy 7.98 eV per atom (atomization enthalpy at 298 K, from measured heats, thermochemical cycle).", "Measured on HfO2 (monoclinic, P21/c): cohesive energy 7.81 eV per atom (atomization enthalpy at 298 K, thermochemical cycle).", "Measured on HfO2 (phase not stated): cohesive energy 7.815 eV per atom (heats of formation).", "Measured on HfO2 (phase not stated): density 10 g/cm³.", "Measured on HfO2 (phase not stated): density 10.2 g/cm³.", "Measured on HfO2 (P21/c): formation enthalpy -1117 kJ/mol (298 K).", "Measured on HfO2 (monoclinic, P21/c): formation enthalpy -1144.7 kJ/mol, or -3.9547 eV/atom (298 K).", "Measured on HfO2 (monoclinic, P21/c): formation enthalpy -1145 kJ/mol, or -3.956 eV/atom.", "Measured on HfO2 (monoclinic, P21/c): smallest direct gap 5.61 eV (powder, 300 K, diffuse reflectance).", "Measured on HfO2 (phase not stated): smallest direct gap 5.9 eV.", "Measured on HfO2 (P21/c): volume 11.53 Å³/atom (diffraction)."], "notes_on_the_results": {"notes": ["Through its 7 O, Hf shares edges with 6 Hf, and corners with 6 Hf.", "The crystal lies 20 meV per atom above another structure of this formula, a measured one (COD 1528988) in space group P2_1/c. That structure has a formation energy of −3.802 eV per atom and 11.6 Å³ per atom, and is listed with 12 atoms in its primitive cell. On its own mesh of k-points, that structure's gap is 4.6 eV in r²SCAN.", "No moments survive from a start with parallel spins.", "The band gap is indirect, from Γ to a point near k = (0.26, 0.5, 0.36). The least direct gap lies at a point near k = (0.07, 0.5, 0). Here k is in the reciprocal axes of the conventional cell."]}, "run_times": {"relaxation_and_ground_state": ["r²SCAN single point, 3 runs (12 atoms): from 5 s (54 k-points) to 11 s (300 k-points) on 4 vCPUs (AMD EPYC), summing to 25 s.", "r²SCAN relaxation (12 atoms, 96 k-points, 5 steps): 9 s on 4 vCPUs (AMD EPYC).", "r²SCAN single point with band energies, 3 runs (12 atoms, 96 k-points): from 8 s (bands at 46 k-points) to 13 s (bands at 111 k-points) on 4 vCPUs (AMD EPYC), summing to 29 s.", "r²SCAN+SOC single point with band energies (12 atoms, 54 k-points, bands at 16 k-points): 17 s on 16 vCPUs (AMD EPYC).", "Together these used 8.7 vCPU-minutes."]}}